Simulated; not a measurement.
{"material": "amorphous Si₅₃Ca₄₇ oxynitride with 37% N", "family": "silicate glasses and oxynitrides", "design": {"base": "Si", "second": "Ca", "second_percent": 47, "third": null, "third_percent": 0, "fourth": null, "fourth_percent": 0, "nitrogen": 37}, "nominal_atomic_percent": {"Ca": 20.51, "N": 20.85, "O": 35.5, "Si": 23.13}, "method": "One cell of this glass, which learned potentials quenched from the melt and DFT then relaxed. One cell's values scatter about the glass's. Springs kept the hot anions from pairing. So fast a quench leaves more disorder than a real glass has, and the composition may really crystallise or unmix. VASP then calculated the cells in r²SCAN+rVV10 at one k-point, without spin. A cell counts as relaxed if no force is over 0.15 eV/Å. A learned potential proposes how the ions follow a strain or a field, and directions in which it slides are pinned. That can leave one cell's modulus a fifth too high. The moduli are Voigt's averages, an upper bound. Neighbours are counted within 1.32 times the cation's usual distance to its three nearest anions, and their means are over the cations. The mean bond length averages each kind of bond's median. The formation energy is from the elements' crystals and molecules, whose runs had their own cutoff and k-meshes, with no correction. The electrons' responses are plain r²SCAN's. The spectrum is of independent electrons on a finer mesh, with the empty bands raised by HSE06's shift. Tauc's line is fitted where α is 30,000 to 200,000 per cm, and no gap is given where it ends well below the cells' lowest transitions. The index is at 633 nm, from ε∞ in a finite field, with that spectrum's dispersion.", "check_against_measurements": {"summary": "Against measurements on dense films and bulk glasses of oxides and oxynitrides, this method's mean error, and its root-mean-square error in a change, were: density 1% low and 5% (45 cases); Young's modulus 18% low and 21% (29 cases); index 1% high and 3% (34 cases); dielectric constant κ 3% low and 37% (76 cases); Tauc gap 13% low and 23% (31 cases, and 1 with no value). Over amorphous materials of all sorts, they were 1% high and 2% for 50 bond lengths, and 1% high and 13% for 53 coordination numbers. No formation energy or thermal conductivity was compared.", "properties": {"density": {"bar": "met", "least_change_taken_as_resolved": "12%"}, "Young's modulus": {"bar": "missed, with an error in a change of 21% (23% among films), against a bar of 11% and 64% for predicting no change", "least_change_taken_as_resolved": "26%"}, "refractive index": {"bar": "missed, with an error in a change of 4.1% among films, against a bar of 3.5% and 19% for predicting no change", "least_change_taken_as_resolved": "7%"}, "dielectric constant κ": {"bar": "missed, with an error in a change of 37% (45% among films), against a bar of 15% and 90% for predicting no change", "least_change_taken_as_resolved": "57%"}, "Tauc gap": {"bar": "missed, with an error in a change of 23%, against a bar of 9% and 39% for predicting no change", "least_change_taken_as_resolved": "26%"}, "mean bond length": {"bar": "missed, with an error in a change of 2.7% among films, against a bar of 2% and 22% for predicting no change", "least_change_taken_as_resolved": "4%"}, "mean coordination number": {"bar": "missed, with an error in a change of 13% (15% among films), against a bar of 10% and 69% for predicting no change", "least_change_taken_as_resolved": "17%"}}}, "atoms_in_the_cell": {"Ca": 20, "N": 20, "O": 34, "Si": 22}, "density_g_per_cm3": 2.933, "youngs_modulus_gpa": 102.078, "mean_coordination": 4.952, "mean_bond_length_angstrom": 2.109, "formation_energy_ev_per_atom": -2.491, "static_dielectric_constant": 10.749, "refractive_index": 1.813, "tauc_gap_ev": 4.95, "bulk_modulus_gpa": 77.662, "shear_modulus_gpa": 39.845, "electronic_dielectric_constant": 3.205, "hse06_gap_between_levels_at_gamma_ev": 4.155, "failures": [], "structure_from_the_learned_potential": {"cubic_cell_side_angstrom": 10.841, "positions_angstrom": {"Ca": [[3.384, 7.501, 8.751], [0.911, 6.685, 0.131], [10.525, 8.493, 8.453], [1.048, 8.501, 3.783], [6.941, 5.856, 4.869], [5.651, 9.82, 6.883], [8.315, 0.438, 8.52], [9.181, 3.786, 7.149], [2.781, 3.68, 9.266], [4.017, 6.634, 3.677], [8.732, 7.404, 1.407], [2.052, 4.076, 1.912], [8.406, 0.266, 1.827], [10.357, 1.932, 3.912], [3.484, 9.137, 1.055], [3.304, 0.256, 9.31], [6.556, 4.801, 9.91], [5.879, 1.832, 5.018], [9.619, 3.435, 0.34], [2.561, 1.951, 6.127]], "N": [[0.309, 5.556, 6.085], [4.9, 6.41, 10.18], [4.628, 3.216, 6.724], [4.389, 4.854, 1.883], [2.833, 5.388, 7.537], [0.903, 0.416, 10.472], [2.236, 1.678, 1.957], [9.195, 6.013, 4.021], [8.352, 9.138, 3.319], [9.512, 10.717, 5.305], [8.556, 6.352, 6.832], [4.66, 0.648, 0.607], [7.097, 0.615, 10.566], [5.327, 9.143, 10.044], [6.421, 3.159, 0.779], [0.431, 4.094, 3.622], [10.65, 10.776, 7.974], [10.195, 5.597, 1.338], [4.927, 2.342, 9.339], [3.322, 8.751, 4.865]], "O": [[3.761, 10.551, 2.853], [4.119, 0.493, 5.381], [1.789, 6.392, 3.97], [6.15, 7.423, 3.25], [3.461, 9.576, 7.537], [6.403, 9.585, 1.666], [9.969, 2.272, 9.031], [8.158, 3.407, 5.2], [7.446, 7.042, 10.431], [1.676, 7.814, 6.956], [4.728, 2.263, 2.816], [6.346, 1.111, 7.243], [1.972, 8.854, 10.113], [1.359, 10.208, 5.826], [2.633, 4.175, 5.2], [10.073, 8.119, 5.379], [1.243, 9.411, 1.722], [6.432, 4.012, 3.421], [0.962, 3.032, 0.133], [7.132, 3.463, 8.171], [4.816, 5.74, 5.586], [2.602, 5.267, 10.79], [0.346, 1.789, 5.968], [7.519, 8.635, 5.89], [5.812, 9.881, 4.251], [3.247, 7.14, 1.534], [8.383, 8.941, 8.244], [7.614, 1.604, 3.41], [10.317, 1.449, 1.649], [1.847, 1.787, 8.387], [6.249, 7.541, 8.056], [8.946, 3.667, 2.606], [10.254, 8.765, 10.79], [0.581, 6.364, 8.735]], "Si": [[6.686, 8.923, 3.186], [8.856, 9.237, 4.942], [9.99, 5.008, 2.905], [0.941, 1.589, 0.91], [9.72, 6.469, 5.552], [1.28, 5.037, 4.697], [5.845, 1.855, 10.696], [5.473, 3.628, 2.094], [3.928, 5.93, 0.656], [1.347, 6.151, 7.334], [6.068, 7.61, 9.811], [10.795, 0.232, 6.319], [4.167, 10.099, 4.354], [0.394, 1.202, 8.932], [5.757, 2.576, 7.861], [0.78, 9.607, 0.182], [7.766, 7.761, 7.341], [7.828, 3.168, 3.648], [3.852, 4.693, 6.329], [2.497, 9.107, 6.307], [3.787, 1.156, 2.029], [5.959, 10.307, 0.234]]}}, "structure_relaxed_by_dft": {"cubic_cell_side_angstrom": 10.83, "positions_angstrom": {"Ca": [[3.372, 7.513, 8.756], [0.917, 6.691, 0.132], [10.488, 8.475, 8.439], [1.041, 8.478, 3.764], [6.931, 5.848, 4.873], [5.647, 9.805, 6.899], [8.314, 0.462, 8.495], [9.175, 3.781, 7.139], [2.772, 3.688, 9.259], [4.009, 6.619, 3.662], [8.726, 7.399, 1.405], [2.034, 4.087, 1.908], [8.406, 0.25, 1.809], [10.304, 1.937, 3.936], [3.473, 9.145, 1.053], [3.306, 0.26, 9.296], [6.54, 4.783, 9.906], [5.897, 1.818, 5.017], [9.617, 3.44, 0.34], [2.557, 1.951, 6.126]], "N": [[0.315, 5.549, 6.081], [4.891, 6.397, 10.163], [4.63, 3.216, 6.713], [4.369, 4.844, 1.885], [2.841, 5.386, 7.535], [0.901, 0.421, 10.466], [2.242, 1.692, 1.957], [9.184, 6.015, 4.022], [8.356, 9.119, 3.314], [9.49, 10.714, 5.314], [8.561, 6.351, 6.836], [4.655, 0.635, 0.609], [7.091, 0.611, 10.551], [5.31, 9.129, 10.018], [6.408, 3.152, 0.786], [0.421, 4.077, 3.628], [10.652, 10.758, 7.974], [10.208, 5.601, 1.346], [4.922, 2.343, 9.334], [3.328, 8.735, 4.869]], "O": [[3.751, 10.534, 2.856], [4.124, 0.492, 5.384], [1.785, 6.375, 3.953], [6.145, 7.402, 3.25], [3.453, 9.571, 7.537], [6.416, 9.55, 1.647], [9.962, 2.274, 9.019], [8.167, 3.39, 5.183], [7.442, 7.03, 10.416], [1.675, 7.808, 6.952], [4.73, 2.252, 2.826], [6.336, 1.111, 7.243], [1.968, 8.846, 10.1], [1.358, 10.204, 5.813], [2.636, 4.164, 5.196], [10.073, 8.116, 5.381], [1.232, 9.408, 1.718], [6.419, 4.01, 3.425], [0.963, 3.036, 0.13], [7.131, 3.46, 8.163], [4.812, 5.738, 5.568], [2.592, 5.268, 10.78], [0.34, 1.795, 5.98], [7.506, 8.616, 5.874], [5.817, 9.87, 4.235], [3.25, 7.146, 1.524], [8.347, 8.953, 8.228], [7.621, 1.598, 3.384], [10.308, 1.464, 1.656], [1.858, 1.788, 8.383], [6.233, 7.525, 8.043], [8.929, 3.687, 2.587], [10.234, 8.763, 10.766], [0.586, 6.364, 8.733]], "Si": [[6.691, 8.903, 3.179], [8.847, 9.229, 4.942], [9.983, 5.011, 2.91], [0.944, 1.592, 0.914], [9.718, 6.466, 5.551], [1.279, 5.023, 4.696], [5.84, 1.848, 10.69], [5.458, 3.62, 2.099], [3.927, 5.926, 0.653], [1.352, 6.143, 7.327], [6.059, 7.597, 9.795], [10.783, 0.229, 6.319], [4.171, 10.084, 4.354], [0.4, 1.2, 8.926], [5.747, 2.579, 7.855], [0.773, 9.607, 0.173], [7.749, 7.752, 7.331], [7.82, 3.168, 3.627], [3.853, 4.688, 6.323], [2.493, 9.1, 6.299], [3.786, 1.15, 2.031], [5.96, 10.282, 0.222]]}}, "run_times": ["melt and quench on the learned potential PET-MAD-S 1.6 (with VASP's single points, to correct its pressure), 6 runs (96 to 103 atoms): 5,352 to 6,478 s each on 4 vCPUs (Intel Xeon).", "r²SCAN+rVV10 relaxation in VASP, 6 runs (96 to 103 atoms): 194 to 386 s each on 16 vCPUs (AMD EPYC, Intel Xeon).", "r²SCAN response to a field in VASP, 4 runs (96 to 97 atoms): 689 to 1,609 s each on 16 vCPUs (AMD EPYC, Intel Xeon).", "r²SCAN+rVV10 force constants in VASP, 4 runs (96 to 97 atoms): 455 to 822 s each on 16 vCPUs (AMD EPYC, Intel Xeon).", "r²SCAN+rVV10 elastic constants in VASP, 6 runs (96 to 103 atoms): 521 to 778 s each on 16 vCPUs (AMD EPYC, Intel Xeon).", "HSE06 levels in VASP, 4 runs (96 to 97 atoms): 130 to 193 s each on 16 vCPUs (AMD EPYC, Intel Xeon).", "r²SCAN optical spectrum in VASP, 4 runs (96 to 97 atoms): 415 to 726 s each on 16 vCPUs (AMD EPYC, Intel Xeon)."]}